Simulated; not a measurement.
{"formula": "ZnRhF6", "space_group": "R-3", "property": "band gap", "method": {"name": "HSE06, without phonons or spin–orbit coupling", "program": "dft", "known_error": "In our one test on a magnet of a 4d or 5d metal HSE06's gap was about 2 eV wider than the measured one, and in 44 magnetic insulators of 3d metals it missed by 0.7 eV on average."}, "notes": ["The least direct gap is taken within one spin.", "HSE06's band edges were sought on its k-mesh, at points where the ground state's bands lie at or near their edges, and where its own levels pointed to a narrower gap. So a place that symmetry doesn't fix is usually taken from those bands, and is only rough.", "An atomic sphere holds only a third to three quarters of a 4d or 5d ion's spin.", "Coordinates of k are in the reciprocal axes of the conventional cell.", "The remaining notes are on the crystal's structure and ground state.", "r²SCAN can choose the wrong magnetic order, or give one to a crystal that really has none."], "caution": "The crystal's structure or ground state is in some doubt; see the notes after the results.", "structure": {"cell": {"a": 4.979, "c": 13.661}, "sites": [["Zn", "3a", 0, 0, 0], ["Rh", "3b", 0, 0, 0.5], ["F", "18f", 0.0118, 0.3629, 0.2486]], "relaxed_in": "r²SCAN", "starting_structure": "a calculated one from the Materials Project"}, "values": {"band_gap_eV": 2.2, "gap_type": "indirect", "valence_top_at": "near k = (0, 0.33, 1)", "conduction_bottom_at": "Γ", "least_direct_gap_eV": 2.24, "least_direct_gap_at": "Γ", "sizes_of_the_largest_moments_within_atomic_spheres_μB": {"Rh": 0.63}}, "ground_state": {"method": "r²SCAN", "program": "dft", "energy_above_hull_meV_per_atom": 0, "band_gap_eV": 0.35, "magnetic_order": "ferromagnetic", "kind_of_order_is_decided_in_this_method": false}, "notes_on_the_results": {"notes": ["Both edges belong to the minority spin.", "The remaining notes are on the crystal's structure and ground state.", "The magnetic order is undecided, since the lowest states are too close to rank with confidence.", "The gap depends on the order: in r²SCAN and on the same k-points, another state, with opposed spins and no net moment, has a gap that is 0.06 eV wider.", "The ground state leaves out spin–orbit coupling, which is strong on Rh, and can change or remove the moments, and with them the order and any gap."]}, "run_times": {"this_property": ["HSE06 single point with band energies (8 atoms, 81 k-points, bands at 2 k-points, spin-polarised): 5.3 min on 16 vCPUs (AMD EPYC)."]}}